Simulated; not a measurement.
{"material": "amorphous SiO₂/largely crystalline HfO₂ with an oxide layer of 50% Ca and 50% Mg, at 10.9×10¹⁴ cations/cm²", "family": "thinner and thicker dipole layers between amorphous silica and largely crystalline hafnia", "design": {"dopant": "Ca", "codopant": "Mg", "share": 50, "cations": 12}, "added_cations_1e14_per_cm2": {"Ca": 5.44, "Mg": 5.44}, "method": "Learned potentials made this structure. NEP89 quenched the two films, and PET-MAD relaxed them, and then, with every mass set to 25 u, melted the middle of the stack at 5000 K, held it at 3200 K for 4.5 ps, cooled it to 1400 K in 9 ps and then to 100 K, and relaxed it. r²SCAN at 500 eV (PAW, Γ point, dipole correction) then relaxed it for up to 12 steps, towards 0.12 eV/Å. Atoms tagged 0 stayed where the potentials put them, and those tagged 2 moved as one body. The undoped stacks' and crystalline oxides' values were calculated beforehand in the DFT code, with the same PAW files. A threshold shift is the vacuum step of a blank, which is the same stack with a layer of HfO₂, less this stack's. The blank's layer has as many cations as this one. What HSE06 adds to the blank is taken from a blank with eight. No cell was tested for whether bonds still join the silica to the hafnia.", "check_against_measurements": "At this dose the method failed its check. With La, Al and Y, mean shifts from the blank were 0.37 V off, where predicting no shift gives 0.29, though the three came out in the measured order. From the stack with no layer, which wasn't the check's zero, they were 0.20 V off. The measured values were interpolated or scaled from other doses, and the other elements and quantities are unchecked at this one. No measured shift was compared for Ca. Measured with Mg alone, in other stacks: −0.2 V (Ritzenthaler et al., ICICDT 2015) and −0.5 V (Sato et al., VLSI Symposium 2008), both at unknown doses.", "limits": "There is no silicon channel, gate metal or fixed charge, and the layer was put at the interface by hand. The potentials have no explicit long-range electrostatics. PET-MAD's energies favour large dipoles more than r²SCAN's do, so it probably exaggerates differences between layers. The slab's free faces can set its gap. The melt's height is fixed by an assumed volume for each oxide, which the added thickness mostly repeats.", "note": "This is one small glass. Its step scatters from glass to glass by 0.6 to 1.2 V, depending on the layer, so only the mean of many is a prediction. A state's shares are as the DFT code divides it among the atoms, and another division would give other shares.", "zero_of_the_shifts": "The blank only adds HfO₂ to HfO₂, which should shift nothing, yet its vacuum step lies 0.41 ± 0.05 V from that of the stack with no layer, for an unknown cause. So the zero of these shifts is unsure by about that much, and those from the blank were mostly more negative than the measured ones.", "threshold_shift_of_all_cells_V": {"mean": -1.0, "standard_error": 0.08, "cells": 127, "mean_from_the_stack_with_no_layer": -0.579}, "r2SCAN": {"vacuum_step_hafnia_less_silica_eV": -0.543, "slab_gap_eV": 4.067, "highest_filled_state_shares": {"O": 0.95, "Si": 0.0, "Hf": 0.05, "Ca": 0.0, "Mg": 0.0}, "lowest_empty_state_shares": {"O": 0.58, "Si": 0.1, "Hf": 0.21, "Ca": 0.06, "Mg": 0.06}, "threshold_shift_V": -1.402, "largest_force_left_eV_per_angstrom": 0.097, "dopants": {"Ca": {"effective_coordination_number": 4.96, "oxygen_bond_angstrom": 2.343, "share_of_its_oxygens_on_Si": 0.54, "share_of_its_oxygens_on_Hf": 0.64}, "Mg": {"effective_coordination_number": 4.31, "oxygen_bond_angstrom": 2.019, "share_of_its_oxygens_on_Si": 0.56, "share_of_its_oxygens_on_Hf": 0.63}}, "Si_O_Si_bridges": 39, "oxygens_on_one_Si": 18, "O_O_bonds": 0}, "structure_from_the_learned_potentials": {"cell_angstrom": [10.5, 10.5, 29.0], "elements": "O O O O O Si Si O O O O O O O Si O O Si O O O Si Si Si Si O O Si O O O Si O Si O O O O O O O Si O O O Si O Si O O Si Si O O Si O Si O O Si Si O O O Si O Si O O Si O Si Hf Hf Hf Hf Hf O O O O Hf O O Hf O Hf Hf Hf O O O O Hf O Hf O O O O O O O O O O O O O O O Hf Hf O Hf O Hf O O O Hf O Hf O O O O Hf O Hf O Hf Hf Hf O O O O O O O O O Hf Ca O Ca O O O Mg O O O O Mg O Ca O O Ca Ca Mg Ca Mg O Mg Mg", "tags": "111011110011111000011110100010110000011011011000010000010010110001100001212121212122212122111222111222212211211212212212111122111111212212212211111111111111111111111111", "positions_angstrom": [[4.933, 10.036, 11.169], [2.514, 8.192, 10.648], [2.165, 4.398, 9.965], [6.349, 4.383, 5.727], [7.7, 1.148, 10.776], [2.085, 7.628, 12.08], [2.987, 4.849, 11.291], [6.116, 9.612, 17.006], [3.03, 7.819, 6.079], [0.044, 4.913, 8.457], [10.215, 0.479, 9.732], [6.833, 5.298, 11.694], [9.903, 1.576, 12.047], [0.724, 8.133, 12.71], [3.217, 7.574, 14.802], [4.617, 9.996, 6.247], [5.6, 1.878, 5.733], [1.66, 4.864, 8.513], [2.139, 3.711, 7.481], [3.026, 3.806, 12.494], [3.737, 0.064, 15.936], [5.995, 5.181, 10.273], [2.482, 9.16, 9.352], [7.954, 4.515, 5.991], [4.589, 9.333, 16.563], [3.749, 8.804, 8.428], [10.024, 2.492, 7.413], [2.183, 3.877, 5.86], [6.287, 3.584, 9.873], [4.959, 3.397, 7.806], [3.354, 7.972, 13.173], [6.669, 5.936, 13.259], [3.728, 3.622, 5.43], [8.817, 10.15, 6.127], [9.662, 0.844, 5.395], [1.021, 2.878, 5.265], [1.15, 9.013, 8.426], [6.431, 6.255, 9.168], [6.886, 8.817, 9.333], [2.187, 6.271, 7.918], [6.82, 7.563, 13.071], [3.761, 0.647, 11.051], [5.723, 0.973, 8.206], [9.645, 8.438, 9.903], [2.612, 0.148, 10.014], [6.803, 7.678, 8.278], [1.872, 5.429, 5.452], [10.202, 9.527, 8.91], [5.679, 7.827, 7.109], [3.227, 1.019, 12.548], [5.149, 3.364, 6.178], [10.038, 2.383, 5.785], [9.385, 9.998, 7.628], [8.171, 4.303, 7.606], [5.798, 0.552, 6.624], [4.453, 1.93, 10.251], [9.48, 3.697, 8.354], [8.848, 3.365, 5.245], [7.926, 5.092, 13.934], [4.233, 8.568, 6.914], [9.433, 0.652, 13.362], [9.291, 3.012, 9.827], [7.244, 10.468, 6.244], [8.555, 5.945, 5.474], [9.135, 7.288, 6.194], [2.09, 6.04, 11.936], [5.372, 2.486, 9.047], [8.223, 7.359, 7.553], [0.26, 7.228, 6.371], [1.817, 6.752, 6.407], [8.934, 8.699, 5.392], [9.248, 1.501, 10.496], [0.986, 1.376, 23.319], [2.46, 3.008, 17.212], [3.581, 3.126, 22.234], [7.722, 6.332, 18.4], [8.829, 6.626, 22.211], [1.467, 4.802, 17.67], [2.464, 4.874, 21.939], [0.863, 7.451, 18.369], [7.71, 4.877, 21.926], [1.322, 6.533, 16.704], [4.952, 3.13, 23.708], [7.394, 10.12, 23.744], [6.246, 1.374, 23.33], [6.032, 7.247, 19.064], [3.582, 6.628, 22.231], [9.034, 4.916, 15.716], [8.827, 10.126, 22.21], [2.138, 3.123, 23.755], [2.846, 2.717, 15.16], [3.443, 6.706, 20.116], [0.913, 1.455, 16.986], [6.246, 4.876, 23.328], [10.196, 3.125, 23.686], [0.99, 4.873, 23.321], [9.218, 6.537, 20.041], [3.953, 10.142, 20.153], [8.93, 10.204, 20.034], [4.991, 1.382, 21.749], [4.992, 8.376, 21.747], [7.395, 6.626, 23.742], [2.137, 6.626, 23.748], [9.082, 1.468, 18.128], [7.71, 8.375, 21.923], [10.238, 1.379, 21.729], [3.901, 3.099, 20.187], [9.133, 3.215, 20.053], [10.239, 8.38, 21.731], [1.124, 2.962, 19.367], [10.341, 3.456, 15.103], [6.248, 8.373, 23.326], [4.278, 1.214, 14.323], [7.394, 3.127, 23.744], [0.99, 8.377, 23.319], [6.747, 4.606, 18.633], [3.579, 10.129, 22.23], [4.95, 10.129, 23.702], [5.615, 10.316, 13.913], [2.136, 10.126, 23.752], [10.476, 1.347, 19.585], [0.9, 10.102, 19.17], [4.683, 1.435, 19.59], [0.262, 0.618, 14.34], [10.197, 6.627, 23.685], [4.95, 6.627, 23.707], [3.657, 8.834, 17.806], [4.469, 8.232, 19.626], [8.672, 10.351, 16.277], [10.127, 8.454, 19.556], [9.381, 5.003, 17.9], [0.007, 4.644, 19.493], [8.828, 3.127, 22.211], [7.818, 10.3, 18.089], [2.463, 1.378, 21.936], [10.239, 4.874, 21.733], [8.075, 3.176, 16.441], [2.466, 8.38, 21.938], [4.989, 4.88, 21.748], [8.363, 1.552, 14.147], [10.194, 10.132, 23.684], [7.71, 1.375, 21.933], [7.483, 6.151, 16.433], [9.598, 1.734, 16.059], [7.29, 9.178, 14.922], [4.434, 5.347, 10.721], [7.149, 2.887, 12.829], [9.025, 9.588, 13.282], [5.418, 2.798, 14.279], [5.318, 5.529, 13.993], [6.428, 10.444, 9.972], [4.143, 4.025, 17.297], [1.925, 8.344, 15.476], [8.551, 8.384, 18.272], [6.52, 1.333, 18.786], [2.182, 10.429, 17.628], [2.875, 6.041, 15.2], [1.287, 2.602, 13.488], [3.335, 1.432, 18.145], [4.623, 8.12, 15.43], [4.699, 4.964, 19.376], [6.025, 4.3, 16.219], [0.403, 9.072, 14.371], [9.006, 7.881, 11.78], [7.806, 2.989, 18.52], [10.27, 6.52, 15.576], [3.807, 4.327, 14.257], [5.218, 8.838, 12.702]]}, "structure_after_r2SCAN": {"cell_angstrom": [10.5, 10.5, 29.0], "elements": "O O O O O Si Si O O O O O O O Si O O Si O O O Si Si Si Si O O Si O O O Si O Si O O O O O O O Si O O O Si O Si O O Si Si O O Si O Si O O Si Si O O O Si O Si O O Si O Si Hf Hf Hf Hf Hf O O O O Hf O O Hf O Hf Hf Hf O O O O Hf O Hf O O O O O O O O O O O O O O O Hf Hf O Hf O Hf O O O Hf O Hf O O O O Hf O Hf O Hf Hf Hf O O O O O O O O O Hf Ca O Ca O O O Mg O O O O Mg O Ca O O Ca Ca Mg Ca Mg O Mg Mg", "tags": "111011110011111000011110100010110000011011011000010000010010110001100001212121212122212122111222111222212211211212212212111122111111212212212211111111111111111111111111", "positions_angstrom": [[4.967, 10.126, 11.097], [2.593, 8.133, 10.555], [2.123, 4.414, 9.98], [6.349, 4.383, 5.727], [7.798, 1.153, 10.768], [2.161, 7.686, 12.019], [3.02, 4.922, 11.238], [6.22, 9.854, 16.818], [3.03, 7.819, 6.079], [0.044, 4.913, 8.457], [10.272, 0.5, 9.652], [6.795, 5.378, 11.554], [10.105, 1.567, 11.933], [0.821, 8.297, 12.579], [3.321, 7.726, 14.684], [4.617, 9.996, 6.247], [5.6, 1.878, 5.733], [1.66, 4.864, 8.513], [2.139, 3.711, 7.481], [3.193, 3.89, 12.425], [3.833, 0.263, 15.702], [5.964, 5.197, 10.161], [2.483, 9.164, 9.333], [7.954, 4.515, 5.991], [4.714, 9.556, 16.317], [3.749, 8.804, 8.428], [10.024, 2.492, 7.413], [2.183, 3.877, 5.86], [6.285, 3.573, 9.868], [4.959, 3.397, 7.806], [3.45, 8.069, 13.05], [6.716, 6.103, 13.06], [3.728, 3.622, 5.43], [8.817, 10.15, 6.127], [9.662, 0.844, 5.395], [1.021, 2.878, 5.265], [1.15, 9.013, 8.426], [6.425, 6.219, 9.036], [6.863, 8.797, 9.346], [2.187, 6.271, 7.918], [6.899, 7.715, 12.871], [3.761, 0.688, 10.991], [5.723, 0.973, 8.206], [9.619, 8.451, 9.89], [2.588, 0.139, 10.015], [6.803, 7.678, 8.278], [1.872, 5.429, 5.452], [10.202, 9.527, 8.91], [5.679, 7.827, 7.109], [3.281, 1.111, 12.481], [5.149, 3.364, 6.178], [10.038, 2.383, 5.785], [9.385, 9.998, 7.628], [8.171, 4.303, 7.606], [5.798, 0.552, 6.624], [4.364, 1.99, 10.174], [9.48, 3.697, 8.354], [8.848, 3.365, 5.245], [8.041, 5.309, 13.645], [4.233, 8.568, 6.914], [9.56, 0.773, 13.3], [9.31, 3.032, 9.827], [7.244, 10.468, 6.244], [8.555, 5.945, 5.474], [9.135, 7.288, 6.194], [2.124, 6.087, 11.938], [5.364, 2.483, 9.032], [8.223, 7.359, 7.553], [0.26, 7.228, 6.371], [1.817, 6.752, 6.407], [8.934, 8.699, 5.392], [9.344, 1.508, 10.463], [1.261, 1.773, 22.925], [2.685, 3.342, 17.03], [3.855, 3.523, 21.84], [7.999, 6.756, 18.001], [9.104, 7.023, 21.817], [1.834, 5.19, 17.578], [2.739, 5.272, 21.544], [1.118, 7.877, 18.044], [7.984, 5.274, 21.532], [1.288, 6.772, 16.48], [5.226, 3.527, 23.313], [7.668, 10.517, 23.35], [6.52, 1.771, 22.936], [6.336, 7.642, 18.696], [3.856, 7.025, 21.837], [9.26, 5.301, 15.309], [9.102, 10.523, 21.816], [2.412, 3.52, 23.361], [2.98, 2.861, 15.01], [3.736, 7.079, 19.742], [1.004, 1.853, 16.896], [6.521, 5.273, 22.933], [10.47, 3.522, 23.292], [1.265, 5.27, 22.927], [9.462, 6.904, 19.647], [4.224, 10.51, 19.781], [9.142, 10.572, 19.662], [5.265, 1.779, 21.354], [5.266, 8.773, 21.353], [7.669, 7.023, 23.348], [2.411, 7.023, 23.354], [9.18, 1.821, 17.816], [7.985, 8.772, 21.529], [10.513, 1.776, 21.335], [4.134, 3.514, 19.771], [9.38, 3.665, 19.604], [10.513, 8.777, 21.337], [1.38, 3.337, 19.12], [10.581, 3.814, 14.837], [6.522, 8.77, 22.932], [4.454, 1.42, 14.158], [7.669, 3.524, 23.35], [1.264, 8.774, 22.924], [7.057, 5.02, 18.235], [3.854, 10.526, 21.836], [5.225, 10.526, 23.308], [5.774, 10.48, 13.817], [2.41, 10.523, 23.357], [10.716, 1.73, 19.123], [1.123, 10.46, 18.859], [4.881, 1.815, 19.233], [0.371, 0.762, 14.292], [10.472, 7.024, 23.291], [5.225, 7.024, 23.313], [3.777, 9.088, 17.548], [4.758, 8.606, 19.274], [8.704, 10.729, 15.987], [10.356, 8.85, 19.2], [9.89, 5.674, 17.354], [0.3, 5.043, 19.159], [9.102, 3.524, 21.817], [7.957, 10.647, 17.796], [2.737, 1.775, 21.542], [10.513, 5.271, 21.339], [8.344, 3.628, 16.183], [2.74, 8.776, 21.543], [5.263, 5.278, 21.354], [8.571, 1.878, 13.924], [10.469, 10.529, 23.29], [7.984, 1.772, 21.538], [7.696, 6.606, 16.027], [9.731, 2.094, 15.812], [7.437, 9.124, 14.881], [4.406, 5.423, 10.546], [7.241, 3.029, 12.562], [9.094, 9.724, 13.263], [5.595, 3.002, 14.086], [5.413, 5.738, 13.887], [6.52, 10.451, 9.976], [4.401, 4.3, 16.899], [2.071, 8.548, 15.348], [8.821, 8.76, 17.856], [6.68, 1.721, 18.417], [2.372, 10.7, 17.305], [2.92, 6.212, 15.066], [1.457, 2.675, 13.318], [3.508, 1.715, 17.829], [4.76, 8.292, 15.239], [4.974, 5.36, 18.971], [6.292, 4.627, 15.883], [0.41, 9.046, 14.322], [9.129, 7.952, 11.83], [7.952, 3.324, 18.225], [10.355, 7.042, 15.074], [3.918, 4.495, 14.209], [5.306, 8.985, 12.656]]}, "run_times": ["melt and quench of 2 cells with the learned potential PET-MAD, 64 runs (168 atoms): 3,122 to 6,261 s each on 4 vCPUs (AMD EPYC, Intel Xeon).", "r²SCAN relaxation, 127 runs (168 atoms): 114 to 1,164 s each on 16 vCPUs (AMD EPYC, Intel Xeon).", "HSE06 single point, 4 runs (168 atoms): 612 to 856 s each on 16 vCPUs (AMD EPYC, Intel Xeon)."]}